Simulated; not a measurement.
{"formula": "MgSiO3", "space_group": "C2/c", "property": "dielectric response", "method": {"name": "r²SCAN perturbation theory, at 0 K", "program": "dft", "known_error": "In our tests against measurements, in r²SCAN, electronic permittivities of main-group and closed-shell compounds were typically 4% too high (65 crystals), and static ones under 20 were 4% off (85, mostly measured at room temperature)."}, "notes": ["The indices and the reflectance, at normal incidence, hold well below the gap and above the vibrations, and the polarisability is by Clausius and Mossotti's relation. A single permittivity is a mean over directions, and the single index and the reflectance follow from the mean electronic permittivity. The principal indices are listed lowest first, and the birefringence is their spread.", "Tensors have x along a and y in the plane of a and b, and a Born tensor is that of the atom at its site's listed position, with a row for each direction of the field. An element's sites are numbered in the structure's order.", "The listed frequencies are harmonic, at Γ and transverse, with each degenerate set given once. Stability away from Γ wasn't calculated.", "The remaining notes are on the crystal's structure and ground state.", "The gap in r²SCAN is typically 20 to 30% too narrow, by our tests."], "values": {"static_permittivity": 6.51, "electronic_permittivity": 2.68, "ionic_permittivity": 3.83, "refractive_index": 1.64, "principal_refractive_indices": [1.633, 1.634, 1.642], "birefringence": 0.009, "reflectance_below_the_gap": 0.058, "electronic_polarisability_Å3_per_formula_unit": 4.61, "static_permittivity_tensor": [[6.54, 0, -0.19], [0, 6.97, 0], [-0.19, 0, 6.02]], "electronic_permittivity_tensor": [[2.67, 0, 0.01], [0, 2.67, 0], [0.01, 0, 2.69]], "born_charges_e": [{"site": "Mg1", "mean": 2.14, "tensor": [[2.18, 0, 0.02], [0, 2.16, 0], [0, 0, 2.07]]}, {"site": "Mg2", "mean": 2.09, "tensor": [[2.1, 0, 0.22], [0, 2.09, 0], [0.19, 0, 2.07]]}, {"site": "Si", "mean": 3.14, "tensor": [[3.03, 0.11, -0.15], [0, 3.04, 0.11], [-0.14, 0.29, 3.34]]}, {"site": "O1", "mean": -1.76, "tensor": [[-2.09, 0.01, -0.24], [0.1, -1.52, 0.02], [-0.24, -0.05, -1.65]]}, {"site": "O2", "mean": -1.7, "tensor": [[-1.61, -0.42, -0.03], [-0.43, -1.94, -0.09], [-0.04, -0.06, -1.56]]}, {"site": "O3", "mean": -1.79, "tensor": [[-1.47, -0.46, 0.3], [-0.4, -1.7, 0.57], [0.32, 0.61, -2.2]]}], "infrared_active_frequencies_cm-1": [164, 214, 243, 288, 288, 309, 327, 345, 346, 360, 387, 397, 413, 449, 464, 482, 487, 537, 543, 639, 750, 896, 939, 951, 1005, 1057, 1077], "permittivity_that_each_adds": [0.05, 0.36, 0.07, 0.01, 0.27, 0.36, 0.18, 0.04, 0.02, 0.45, 0.0, 0.07, 0.09, 0.16, 0.18, 0.66, 0.13, 0.0, 0.08, 0.04, 0.0, 0.08, 0.18, 0.16, 0.06, 0.06, 0.06], "other_optical_frequencies_cm-1": [118, 142, 181, 196, 207, 237, 262, 274, 309, 321, 328, 331, 360, 365, 378, 409, 448, 493, 504, 517, 555, 571, 672, 733, 897, 938, 1010, 1022, 1039, 1055], "highest_polar_longitudinal_frequency_cm-1": 1147}, "measured": ["Measured on MgSiO3 (Pbca): electronic permittivity 2.66 (along c, 60 K, polarised infrared reflectance).", "Measured on MgSiO3 (Pbca): electronic permittivity 2.76 (along a, 60 K, polarised infrared reflectance).", "Measured on MgSiO3 (Pbca): electronic permittivity 2.69 (along b, 60 K, polarised infrared reflectance).", "Measured on MgSiO3 (R-3): highest zone-centre phonon 802 cm⁻¹ (powder, 293 K, Raman spectroscopy).", "Measured on MgSiO3 (enstatite): refractive index 1.66 (at 589 nm, single listed value).", "Measured on MgSiO3 (phase not stated): refractive index 1.65 (at 589 nm).", "Measured on MgSiO3 (enstatite): refractive index 1.65 (approximate average index).", "Measured on MgSiO3 (enstatite, Pbca): size of the birefringence 0.009 (single crystal, at 589 nm, natural gem mineral).", "Measured on MgSiO3 (enstatite, Pbca): size of the birefringence 0.01 (at 589 nm).", "Measured on MgSiO3 (phase not stated): static permittivity 6 (ceramic, at 1 MHz)."], "structure": {"cell": {"a": 10.063, "b": 8.719, "c": 5.309, "beta": 112.49}, "sites": [["Mg", "4e", 0, 0.0977, 0.25], ["Mg", "4e", 0, 0.7378, 0.25], ["Si", "8f", 0.2081, 0.4097, 0.2038], ["O", "8f", 0.1183, 0.0931, 0.6648], ["O", "8f", 0.1223, 0.2521, 0.1579], ["O", "8f", 0.1513, 0.4709, 0.8826]], "relaxed_in": "r²SCAN", "starting_structure": "a calculated one from the Materials Project"}, "ground_state": {"method": "r²SCAN", "program": "dft", "energy_above_hull_meV_per_atom": 7, "magnetic_order": "none"}, "notes_on_the_results": {"notes": ["Of the 3.83 that the ions add to the mean permittivity, 0.66 comes from the vibration at 482 cm⁻¹ (kinetic energy 64% O, 20% Mg and 16% Si), 0.45 from that at 360 cm⁻¹ (63% Mg and 33% O) and 0.36 from that at 309 cm⁻¹ (42% Mg, 41% O and 17% Si). The lowest vibration that adds 0.1 or more is at 214 cm⁻¹ (68% O and 22% Mg), and adds 0.36. The polar vibrations' mean frequency, weighted by what each adds and taken over inverse squares, is 362 cm⁻¹. That leaves out those under 214 cm⁻¹, which together add only 0.05.", "The lowest optical vibration's kinetic energy is 73% O and 27% Si, and the highest one's 61% O and 39% Si.", "The structure's symmetry forbids piezoelectricity.", "The remaining notes are on the crystal's structure and ground state.", "The crystal lies 7 meV per atom above another structure of this formula, a measured one (COD 1548551) in space group P2_1/c."]}, "run_times": {"this_property": ["r²SCAN DFPT Γ-point phonons, permittivity and Born charges with their ground state (20 atoms, 45 k-points): 2.7 min on 16 vCPUs (AMD EPYC)."]}}